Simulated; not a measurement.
{"formula": "Y5Al", "space_group": "Cmmm", "property": "a calculation that gave no result", "of": {"calculation": "magnetocrystalline anisotropy", "settings": {"functional": "r2SCAN", "self-consistent": false}}, "method": {"name": "magnetocrystalline anisotropy, for the crystal as relaxed in r²SCAN", "program": "dft"}, "caution": "The crystal's structure or ground state is in some doubt; see the notes after the results.", "structure": {"cell": {"a": 4.843, "b": 15.09, "c": 4.847}, "sites": [["Y", "2a", 0, 0, 0], ["Y", "4i", 0, 0.3356, 0], ["Y", "4j", 0, 0.1552, 0.5], ["Al", "2c", 0.5, 0, 0.5]], "relaxed_in": "r²SCAN", "starting_structure": "a calculated one from the Alexandria database"}, "ground_state": {"method": "r²SCAN", "program": "dft", "energy_above_hull_meV_per_atom": 92, "magnetic_order": "antiferromagnetic"}, "notes_on_the_results": {"notes": ["The anisotropy is not settled, since the spins' response to spin–orbit coupling could not be solved.", "The remaining notes are on the crystal's structure and ground state.", "Another structure of this formula, one from Alexandria in space group P4/mmm, lies 43 meV per atom below the crystal.", "DFT often gives a metal weak moments that the real one lacks, so this one's may not be real."]}, "run_times": {"this_calculation": ["r²SCAN single point with force-theorem magnetic anisotropy, stopped by an error (12 atoms, 120 k-points, spin-polarised): 92 s on 16 vCPUs (Intel Xeon)."]}}